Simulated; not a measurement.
{"material": "amorphous Si₇₁La₂₁Ti₈ oxide", "family": "silicate, aluminate and oxynitride glasses", "design": {"Al": 0, "Mg": 0, "Sr": 0, "La": 21, "Y": 0, "Sc": 0, "Ta": 0, "Ti": 8, "nitrogen": 0}, "nominal_atomic_percent": {"Si": 24.52, "La": 7.25, "Ti": 2.76, "O": 65.46}, "method": "A learned potential (a NEP fitted to r²SCAN) cooled 16 melts of about 400 atoms from 3878 K at 7 K/ps in LAMMPS. Anions were kept from pairing in the melts, and any percentage of N in the name is of the anions. The densities and neighbours are the potential's, at 300 K, over the 16 that stayed amorphous. The mean coordination counts the anions around a cation, which lie within 3.2 Å of La, 2.1 Å of Si and 2.55 Å of Ti. The neighbours are counted in the same way. The rest are means over small cells, which the potential quenched faster. r²SCAN in the DFT code relaxed the atoms without spin, in a cell whose volume the potential had set, and HSE06 was run on the result. A gap lies between a cell's highest filled and lowest empty levels at Γ, so tail and defect states count. The formation energy is from the elements' crystals and O₂ and N₂ molecules, with no correction. The quench is many orders of magnitude faster than any real melt's, and the glass has no hydrogen or pores, so a deposited film may be denser or lighter. This composition may crystallise or unmix when it is really melted.", "check_against_measurements": {"summary": "This method's density was compared with 56 measurements on bulk silicate, aluminate and oxynitride glasses, of which 23 were new after the potential's last refit. It was 4% low on average and 11% low at worst, in the only glass with Ta, and a change between two glasses was off by 3.7% (root mean square). Only one glass had Ti, and every one with nitrogen also had Mg, Sr, Sc, Y or La. The number density is the same quantity over the known mean mass, so it has the same errors. No deposited film was compared, and nor was any gap, formation energy or coordination number.", "properties": {"density": {"bar": "met", "least_change_taken_as_resolved": "8%"}, "number density": {"bar": "met", "least_change_taken_as_resolved": "8%"}}}, "density_g_per_cm3": {"mean": 3.156, "standard_error": 0.014}, "atoms_per_nm3": {"mean": 66.085, "standard_error": 0.232}, "mean_coordination": {"mean": 4.637, "standard_error": 0.011}, "formation_energy_ev_per_atom": {"mean": -3.104, "standard_error": 0.007}, "r2scan_gap_ev": {"mean": 3.735, "standard_error": 0.078}, "hse06_gap_ev": {"mean": 5.079, "standard_error": 0.092}, "each_glass_density_g_per_cm3": [3.216, 3.256, 3.174, 3.128, 3.052, 3.197, 3.096, 3.103, 3.179, 3.224, 3.137, 3.113, 3.097, 3.123, 3.213, 3.191], "neighbours": {"La": {"O": {"number": 6.772, "distance_angstrom": 2.562}}, "Si": {"O": {"number": 4.001, "distance_angstrom": 1.629}}, "Ti": {"O": {"number": 4.684, "distance_angstrom": 1.905}}}, "small_cells": {"asked": 6, "relaxed": 6, "with_hse06": 6, "whose_relaxation_ended_early": 0, "with_crystalline_order": 0}, "run_times": ["a learned potential's quench at 7 K/ps in LAMMPS, 4 melts to a run, 4 runs (397 to 402 atoms): 3,280 to 4,362 s each on 4 vCPUs (AMD EPYC).", "a learned potential's quench of 6 small cells in LAMMPS (81 atoms): 201 s on 4 vCPUs (AMD EPYC).", "r²SCAN relaxation, 6 runs (81 atoms): 50 to 70 s each on 16 vCPUs (AMD EPYC, Intel Xeon).", "r²SCAN single point, 6 runs (81 atoms): 11 to 20 s each on 16 vCPUs (AMD EPYC, Intel Xeon).", "HSE06 single point, 6 runs (81 atoms): 19 to 30 s each on 16 vCPUs (AMD EPYC)."]}